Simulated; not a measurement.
{"formula": "TaNiPt", "space_group": "Ama2", "property": "orbital make-up of the electronic states", "method": {"name": "r²SCAN, with Löwdin's projections of the states", "program": "our DFT code", "known_error": "In our tests on 61 crystals, our DFT code and VASP agreed within 0.05 eV on a centre and 1 point on a share nine times in ten, but another choice of orbitals often changes a share by 10 to 60% of itself, and typically moves a centre by 0.1 eV, or by 0.3 for an early metal's d and 0.7 for a metal's p."}, "notes": ["Our DFT code projects the states on free atoms' orbitals, made orthogonal by Löwdin's method, and our own script averages over energy, so counts and shares are approximate.", "A shell's centre is the mean energy of the middle 80% of its filled states, over all its element's atoms, and its marks are the means around their 10% and 90% points. Its count includes its share of the bonds, so a formally empty shell has one too.", "Energies are from the Fermi level, and states are counted down to −12 eV, or −17 for Ta 5d. A shell may have gaps between its marks, so its centre is a mean and needn't be a level. Weight in a distant band can pull a mark far out, and the centre too.", "Densities of states are of both spins, and are converged to about 5%, except beside narrow peaks and in dips. Those at the Fermi level are averaged over about 0.1 eV, so beside a steep edge they take in its tail.", "The rest of the states lies in shells that aren't named, such as most elements' outer s, or in no orbital, as between the atoms. Most metals' empty p shells aren't projected on, so their neighbours' counts and shares take in part of that weight.", "These states are calculated without spin–orbit coupling, which would split Pt 5d and Ta 5d."], "values": {"filled_shells": {"Ta 5d": {"electrons_per_atom": 3.9, "centre_eV": -3.4, "lower_mark_eV": -6.0, "upper_mark_eV": -0.9}, "Ni 3d": {"electrons_per_atom": 8.8, "centre_eV": -1.95, "lower_mark_eV": -3.9, "upper_mark_eV": -1.0}, "Pt 5d": {"electrons_per_atom": 8.8, "centre_eV": -4.27, "lower_mark_eV": -5.9, "upper_mark_eV": -1.6}}, "states_at_the_fermi_level_per_eV_per_atom": 0.38, "mean_states_per_eV_per_atom_in_ranges_from_the_fermi_level": {"−1.5 to 0 eV": 1.17, "−0.3 to 0 eV": 0.36, "0 to 0.3 eV": 0.45, "0 to 1.5 eV": 0.55}, "shares_at_the_fermi_level_percent": {"Ta 5d": 43, "Ni 3d": 21, "Pt 5d": 13, "the rest": 23}, "states_at_the_fermi_level_per_eV_per_atom_of_its_element": {"Ta 5d": 0.5, "Ni 3d": 0.24, "Pt 5d": 0.15}}, "structure": {"cell": {"a": 4.609, "b": 4.641, "c": 8.179}, "sites": [["Ta", "4b", 0.25, 0.2356, 0], ["Ni", "4b", 0.25, 0.224, 0.3433], ["Pt", "4b", 0.25, 0.2242, 0.6712]], "relaxed_in": "r²SCAN", "starting_structure": "a calculated one from the Open Quantum Materials Database"}, "ground_state": {"method": "r²SCAN", "program": "our DFT code", "energy_above_hull_meV_per_atom": 1, "magnetic_order": "none"}, "notes_on_the_results": {"notes": ["Within 1.5 eV of the Fermi level the density of states, per eV and atom and averaged over about 0.1 eV, is highest (2.63) at −1.20 eV. It stays above half of that from −1.93 to −0.93 eV, which reaches beyond those 1.5 eV. Within 1.5 eV of the Fermi level it is lowest (0.32) at +0.65 eV."]}, "run_times": {"this_property": ["Our DFT code, r²SCAN single point with density of states (6 atoms, 648 k-points, 3,584-point k-mesh for the density of states): 30 s on 16 vCPUs (AMD EPYC)."]}}